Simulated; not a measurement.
{"formula": "WRhPt4", "space_group": "Pmmm", "property": "optical response and colour of a metal", "method": {"name": "r²SCAN", "program": "dft", "known_error": "In our tests on 21 metals, its reflectance near 633 nm missed the measured one by 4 percentage points in the median, but by 19 to 28 in copper, TiN and AuAl₂, and in an earlier test by 38 in VN."}, "notes": ["The spectrum is that of independent particles, without local fields or spin–orbit coupling. The free electrons' damping isn't calculated, but taken as 0.1 eV. The transitions between bands are smeared by 0.1 eV, and their lifetimes, which would smooth peaks and dips, are left out.", "A reflectance is a flat surface's at normal incidence, and the colour is that of its mirror reflection in daylight. They and ε are means over polarisations. The film is free-standing and has that mean ε, and the sunlight is AM1.5G. The sphere is far smaller than the wavelength, and a value for a range is a mean over photon energy.", "These are the figures of the magnetic order that is given, and can change much with that order. The plasma energy and colour can be far off if the moments are false.", "The lowest plasmon is taken as the first energy at which ε₁ rises through zero with an ε₂ under 2, or under 5 if that zero is sharp.", "The remaining notes are on the crystal's structure and ground state.", "A non-collinear magnetic order, of which none was calculated, may be lower.", "The magnetic orders were compared without spin–orbit coupling, which is strong on Rh, and can change which is lowest.", "r²SCAN can give a metal moments that are too large, or that the real one lacks, and can choose the wrong order."], "caution": "The crystal's structure or ground state is in some doubt; see the notes after the results.", "values": {"unscreened_plasma_energy_of_free_electrons_eV": 5.32, "least_unscreened_plasma_energy_over_polarisations_eV": 3.38, "polarisation_of_plasmon_and_onset": "along a", "lowest_plasmon_eV": null, "interband_onset_eV": null, "reflectance_percent": {"450 nm": 68, "550 nm": 69, "633 nm": 69, "650 nm": 69}, "permittivity_at_633_nm": {"ε1": -9.4, "ε2": 42}, "interband_ε2": {"0.5 eV": 91, "0.75 eV": 72, "1 eV": 66, "1.25 eV": 56, "1.5 eV": 48, "2 eV": 41, "3 eV": 20, "5 eV": 6.9}, "plasmonic_quality_−ε1/ε2_at_633_nm": 0.22, "colour_CIELAB": {"L*": 86, "a*": 0, "b*": 1, "C*": 1}, "sunlight_absorbed_by_an_opaque_piece_percent": 29, "daylight_through_a_10_nm_film_percent": 10, "width_of_hyperbolic_range_eV": 0.0, "absorption_of_a_small_sphere_in_water_um2_per_um3": {"400 to 700 nm": 8.5, "700 to 1350 nm": 2.5}, "mean_interband_ε2_from_800_to_2500_nm": 65}, "structure": {"cell": {"a": 2.765, "b": 3.952, "c": 8.256}, "sites": [["W", "1a", 0, 0, 0], ["Rh", "1h", 0.5, 0.5, 0.5], ["Pt", "2q", 0, 0, 0.3323], ["Pt", "2t", 0.5, 0.5, 0.1624]], "relaxed_in": "r²SCAN", "starting_structure": "a calculated one from the Alexandria database"}, "ground_state": {"method": "r²SCAN", "program": "dft", "energy_above_hull_meV_per_atom": 63, "magnetic_order": "ferromagnetic", "kind_of_order_is_decided_in_this_method": false}, "notes_on_the_results": {"notes": ["The free electrons' plasma energy is 5.32 eV (7.3 along a, 4.6 along b and 3.4 along c). The plasmon is given for light polarised along a, where the crystal conducts best. That polarisation's ε₁ first rises through zero at 11.99 eV, but with an ε₂ of 2.6 that is too damped to count as a plasmon. With such a loss a zero counts only if its width is under a fifth of its energy, and this one's width is more than that energy. That polarisation has no plasmon up to 24 eV.", "For light polarised along a, the ε₂ of the transitions between bands is already over 1 at 0.3 eV, the lowest energy that is looked at, so no onset is given.", "At 633 nm, depending on the polarisation, it reflects 70% along a, 67% along b and 70% along c, a contrast of 3 points.", "The absorption of a small sphere of it in water has no strong, clear peak between 0.5 and 5 eV, but rises to 71 μm² per μm³ by 5 eV. The sphere's plasmon needs ε₁ near −3.5 and a small ε₂.", "From 0.44 eV to 1.81 eV, ε₁ is negative for one polarisation and positive for another, and that is the widest of several such stretches. But to count as hyperbolic it has to be larger in size than ε₂ in both, and no such range is 0.05 eV wide. Within that stretch it comes nearest at 0.92 eV, where ε is −43 + 71i along a, −5.3 + 81i along b and 29 + 60i along c.", "The remaining notes are on the crystal's structure and ground state.", "The magnetic order is undecided, since the lowest states are too close to rank with confidence."]}, "run_times": {"this_property": ["r²SCAN single point with independent-particle optics (6 atoms, 936 k-points, 468-point k-mesh for the optics, 115 bands, k·p interpolation between the k-points, spin-polarised): 3.5 min on 4 vCPUs (AMD EPYC)."]}}